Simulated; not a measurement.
{"formula": "K5BrCl4", "space_group": "C2/m", "property": "effective masses", "method": {"name": "r²SCAN+rVV10 without spin–orbit coupling or phonons, as the bare bands' conductivity masses, averaged over each edge's carriers at 300 K", "program": "The DFT code and BoltzTraP2 26.3.1", "known_error": "We have no test on bands as narrow as its holes', whose masses depend strongly on the functional, and whose real carriers often hop as small polarons, while in our tests the electrons' masses of 12 semiconductors were 8% off HSE06's."}, "notes": ["A carrier's mass is the harmonic mean over directions.", "The distance to the next band is the least at one k-point, among the states within 0.1 eV of the edge.", "Values are capped at 50 mₑ. A heavier mass is only rough, and the interpolation's noise can make it far too light.", "The remaining notes are on the crystal's structure and ground state.", "The gap of a halide in r²SCAN+rVV10 is typically 25 to 35% too narrow, by our tests."], "structure": {"cell": {"a": 14.764, "b": 4.451, "c": 10.909, "beta": 119.49}, "sites": [["K", "2a", 0, 0, 0], ["K", "4i", 0.2023, 0, 0.8069], ["K", "4i", 0.3949, 0, 0.6044], ["Br", "2c", 0, 0, 0.5], ["Cl", "4i", 0.2016, 0, 0.2969], ["Cl", "4i", 0.4018, 0, 0.1001]], "relaxed_in": "r²SCAN+rVV10", "starting_structure": "a calculated one from the Alexandria database"}, "values": {"electron_mass_mₑ": 0.44, "electron_density_of_states_mass_mₑ": 0.43, "effective_density_of_conduction_states_at_300_K_per_cm3": 7.1e+18, "conduction_bottom_at": "Γ", "distance_to_the_next_conduction_band_eV": 1.66, "hole_mass_mₑ": 3.4, "hole_masses_by_direction_mₑ": {"along b": 1.2, "along a": 29, "normal to the ab plane": "over 50"}, "hole_density_of_states_mass_mₑ": 5.6, "effective_density_of_valence_states_at_300_K_per_cm3": 3.3e+20, "valence_top_at": "Γ", "distance_to_the_next_valence_band_eV": 0.09}, "ground_state": {"method": "r²SCAN+rVV10", "program": "dft", "energy_above_hull_meV_per_atom": 3, "magnetic_order": "none"}, "notes_on_the_results": {"notes": ["Holes, whose edge lies at Γ: 1.20 mₑ along b, 28.9 along a and 330 normal to the ab plane, with a harmonic mean of 3.44. Their density-of-states mass, with all bands and valleys, is 5.61 mₑ. At the edge's own wavevector, the next band lies 0.17 eV lower. Among the states within 0.1 eV of the edge, that vertical distance falls to about 0.09 eV."]}, "run_times": {"this_property": ["r²SCAN+rVV10 single point with band energies, 5 runs (10 atoms, 30 k-points): from 5 s (bands at 162 k-points) to 24 s (bands at 320 k-points) on 16 vCPUs, summing to 60 s.", "BoltzTraP2, band interpolation and Boltzmann transport (10 atoms, 5 bands, 377 irreducible k-points): 6 s on 4 vCPUs (AMD EPYC).", "Together these used 16 vCPU-minutes."]}}